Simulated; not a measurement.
{"material": "amorphous Hf₈₉Si₆Ta₅ oxide", "family": "amorphous high-κ oxides", "design": {"base": "Hf", "second": "Si", "second_percent": 6, "third": "Ta", "third_percent": 5, "fourth": null, "fourth_percent": 0, "nitrogen": 0}, "nominal_atomic_percent": {"Hf": 29.42, "O": 66.94, "Si": 1.98, "Ta": 1.65}, "method": "One cell of this glass, which learned potentials quenched from the melt and DFT then relaxed. One cell's values scatter about the glass's. Springs kept the hot anions from pairing. So fast a quench leaves more disorder than a real glass has, and the composition may really crystallise or unmix. VASP then calculated the cells in r²SCAN+rVV10 at one k-point, without spin. A cell counts as relaxed if no force is over 0.15 eV/Å. A learned potential proposes how the ions follow a strain or a field, and directions in which it slides are pinned. That can leave one cell's modulus a fifth too high. The moduli are Voigt's averages, an upper bound. Neighbours are counted within 1.32 times the cation's usual distance to its three nearest anions, and their means are over the cations. The mean bond length averages each kind of bond's median. The formation energy is from the elements' crystals and molecules, whose runs had their own cutoff and k-meshes, with no correction. The electrons' responses are plain r²SCAN's. The spectrum is of independent electrons on a finer mesh, with the empty bands raised by HSE06's shift. Tauc's line is fitted where α is 30,000 to 200,000 per cm, and no gap is given where it ends well below the cells' lowest transitions. The index is at 633 nm, from ε∞ in a finite field, with that spectrum's dispersion.", "check_against_measurements": {"summary": "Against measurements on dense films and bulk glasses of oxides and oxynitrides, this method's mean error, and its root-mean-square error in a change, were: density 1% low and 5% (45 cases); Young's modulus 18% low and 21% (29 cases); index 1% high and 3% (34 cases); dielectric constant κ 3% low and 37% (76 cases); Tauc gap 13% low and 23% (31 cases, and 1 with no value). Over amorphous materials of all sorts, they were 1% high and 2% for 50 bond lengths, and 1% high and 13% for 53 coordination numbers. No formation energy or thermal conductivity was compared.", "properties": {"density": {"bar": "met", "least_change_taken_as_resolved": "12%"}, "Young's modulus": {"bar": "missed, with an error in a change of 21% (23% among films), against a bar of 11% and 64% for predicting no change", "least_change_taken_as_resolved": "26%"}, "refractive index": {"bar": "missed, with an error in a change of 4.1% among films, against a bar of 3.5% and 19% for predicting no change", "least_change_taken_as_resolved": "7%"}, "dielectric constant κ": {"bar": "missed, with an error in a change of 37% (45% among films), against a bar of 15% and 90% for predicting no change", "least_change_taken_as_resolved": "57%"}, "Tauc gap": {"bar": "missed, with an error in a change of 23%, against a bar of 9% and 39% for predicting no change", "least_change_taken_as_resolved": "26%"}, "mean bond length": {"bar": "missed, with an error in a change of 2.7% among films, against a bar of 2% and 22% for predicting no change", "least_change_taken_as_resolved": "4%"}, "mean coordination number": {"bar": "missed, with an error in a change of 13% (15% among films), against a bar of 10% and 69% for predicting no change", "least_change_taken_as_resolved": "17%"}}}, "atoms_in_the_cell": {"Hf": 30, "O": 66, "Si": 3}, "density_g_per_cm3": 8.826, "mean_coordination": 6.0, "mean_bond_length_angstrom": 2.075, "formation_energy_ev_per_atom": -3.643, "static_dielectric_constant": 18.812, "refractive_index": 2.044, "tauc_gap_ev": 5.541, "electronic_dielectric_constant": 4.063, "hse06_gap_between_levels_at_gamma_ev": 5.506, "failures": ["It gave no elastic constants. They came out unstable, which this method's noise can cause."], "structure_from_the_learned_potential": {"cubic_cell_side_angstrom": 10.751, "positions_angstrom": {"Hf": [[1.854, 8.992, 4.408], [5.781, 1.851, 2.458], [5.571, 5.94, 7.978], [10.445, 8.777, 8.676], [7.762, 6.851, 0.071], [7.326, 9.251, 8.305], [3.136, 2.951, 7.224], [6.988, 3.324, 10.141], [5.279, 7.948, 4.58], [4.211, 4.516, 4.783], [9.032, 8.714, 5.066], [2.097, 10.456, 9.499], [9.552, 5.498, 3.137], [3.236, 8.146, 7.547], [10.716, 0.711, 6.372], [10.704, 2.728, 0.834], [1.456, 2.958, 4.336], [2.058, 5.567, 1.756], [1.939, 0.412, 1.91], [3.253, 2.694, 10.741], [9.213, 0.788, 3.349], [0.739, 5.911, 5.895], [9.284, 5.698, 8.287], [3.676, 0.52, 5.239], [1.827, 5.519, 9.241], [3.977, 7.93, 0.357], [5.278, 5.161, 2.013], [5.147, 0.755, 8.687], [10.212, 8.481, 1.544], [6.94, 1.265, 5.62]], "O": [[6.914, 7.372, 8.865], [2.16, 0.483, 3.943], [8.024, 5.004, 4.335], [2.862, 9.717, 0.516], [9.479, 1.746, 7.53], [8.816, 10.431, 9.08], [0.414, 6.672, 2.111], [6.513, 3.536, 1.314], [3.473, 2.608, 4.936], [2.062, 7.156, 5.008], [8.009, 8.907, 0.528], [0.094, 4.718, 8.867], [1.91, 4.197, 6.109], [3.87, 1.432, 1.706], [2.746, 4.738, 3.504], [1.609, 1.355, 0.046], [9.621, 3.88, 1.927], [3.919, 9.307, 4.07], [3.717, 6.81, 1.999], [6.37, 10.478, 7.1], [5.444, 0.789, 4.304], [9.973, 7.016, 4.665], [5.285, 6.082, 3.932], [0.545, 10.637, 8.16], [1.694, 8.502, 8.794], [1.129, 9.288, 2.535], [5.766, 4.502, 9.226], [3.144, 1.457, 8.85], [0.191, 9.639, 5.413], [1.487, 2.531, 2.365], [5.374, 3.599, 3.475], [4.932, 7.479, 6.486], [5.914, 6.438, 0.643], [7.403, 5.562, 7.002], [6.255, 10.157, 9.859], [8.705, 6.833, 1.828], [4.253, 7.132, 9.135], [3.006, 3.943, 9.004], [8.219, 5.002, 9.968], [1.768, 1.613, 6.348], [7.092, 8.513, 4.682], [9.251, 9.498, 3.097], [1.398, 4.149, 0.338], [8.867, 8.804, 7.131], [0.313, 4.654, 4.19], [3.819, 4.342, 1.017], [7.57, 1.819, 3.645], [9.618, 4.685, 6.466], [2.2, 6.717, 0.036], [2.813, 9.691, 6.251], [7.178, 1.763, 8.74], [2.292, 6.325, 7.461], [10.506, 1.798, 4.558], [4.562, 4.529, 6.768], [3.919, 9.819, 8.691], [8.653, 0.164, 5.35], [9.162, 2.238, 10.193], [10.583, 7.023, 7.415], [7.351, 3.11, 6.073], [10.464, 0.886, 1.786], [5.447, 9.008, 1.271], [6.967, 0.488, 1.465], [9.479, 7.291, 9.707], [4.734, 1.593, 6.835], [5.163, 2.124, 10.22], [0.137, 9.36, 10.644]], "Si": [[8.085, 4.539, 5.87], [6.683, 9.852, 0.691], [8.768, 1.311, 8.897]]}}, "structure_relaxed_by_dft": {"cubic_cell_side_angstrom": 10.691, "positions_angstrom": {"Hf": [[1.807, 8.941, 4.38], [5.745, 1.855, 2.47], [5.53, 5.888, 7.923], [10.38, 8.728, 8.623], [7.722, 6.783, 0.09], [7.257, 9.168, 8.246], [3.13, 2.927, 7.195], [6.964, 3.276, 10.109], [5.213, 7.903, 4.469], [4.093, 4.509, 4.78], [8.963, 8.658, 5.012], [2.068, 10.391, 9.444], [9.503, 5.453, 3.123], [3.226, 8.097, 7.474], [10.633, 0.714, 6.297], [10.646, 2.72, 0.79], [1.435, 2.909, 4.281], [2.069, 5.584, 1.738], [1.903, 0.397, 1.888], [3.239, 2.694, 0.016], [9.076, 0.788, 3.259], [0.751, 5.867, 5.867], [9.219, 5.667, 8.261], [3.659, 0.506, 5.187], [1.784, 5.496, 9.204], [4.023, 7.899, 0.371], [5.273, 5.13, 2.027], [5.115, 0.734, 8.659], [10.136, 8.439, 1.481], [6.888, 1.27, 5.61]], "O": [[6.942, 7.278, 8.83], [2.098, 0.487, 3.93], [7.959, 4.998, 4.312], [2.891, 9.677, 0.51], [9.359, 1.723, 7.437], [8.756, 10.346, 9.013], [0.386, 6.63, 2.076], [6.506, 3.542, 1.335], [3.455, 2.564, 4.895], [2.114, 7.116, 5.006], [8.029, 8.856, 0.535], [0.082, 4.629, 8.797], [2.022, 4.223, 5.98], [3.838, 1.424, 1.718], [2.672, 4.697, 3.441], [1.586, 1.365, 0.024], [9.554, 3.832, 1.918], [3.855, 9.293, 4.041], [3.713, 6.833, 2.055], [6.304, 10.385, 7.047], [5.429, 0.749, 4.268], [9.966, 6.975, 4.649], [5.241, 6.005, 3.94], [0.529, 10.59, 8.089], [1.679, 8.452, 8.711], [1.111, 9.22, 2.5], [5.765, 4.474, 9.198], [3.141, 1.455, 8.819], [0.17, 9.566, 5.401], [1.481, 2.506, 2.309], [5.256, 3.563, 3.445], [4.917, 7.451, 6.4], [5.847, 6.462, 0.64], [7.378, 5.565, 6.97], [6.242, 10.085, 9.85], [8.607, 6.781, 1.863], [4.283, 7.126, 9.062], [2.99, 3.939, 8.963], [8.196, 4.953, 9.948], [1.696, 1.685, 6.323], [7.029, 8.445, 4.615], [9.205, 9.428, 3.061], [1.387, 4.166, 0.337], [8.8, 8.716, 7.081], [0.281, 4.595, 4.202], [3.81, 4.359, 1.0], [7.497, 1.899, 3.679], [9.573, 4.657, 6.44], [2.264, 6.717, 0.026], [2.763, 9.662, 6.225], [7.098, 1.724, 8.676], [2.307, 6.259, 7.429], [10.414, 1.757, 4.471], [4.567, 4.471, 6.743], [3.906, 9.748, 8.639], [8.572, 0.138, 5.275], [9.087, 2.213, 10.11], [10.545, 6.967, 7.412], [7.286, 3.116, 6.086], [10.384, 0.885, 1.746], [5.473, 9.003, 1.372], [7.079, 0.502, 1.525], [9.504, 7.232, 9.742], [4.716, 1.575, 6.797], [5.155, 2.087, 10.227], [0.199, 9.376, 10.564]], "Si": [[8.037, 4.524, 5.844], [6.714, 9.812, 0.739], [8.688, 1.279, 8.82]]}}, "run_times": ["melt and quench on the learned potential PET-MAD-S 1.6 (with VASP's single points, to correct its pressure), 6 runs (99 to 100 atoms): 4,457 to 6,649 s each on 4 vCPUs (Intel Xeon).", "r²SCAN+rVV10 relaxation in VASP, 6 runs (99 to 100 atoms): 332 to 2,255 s each on 16 vCPUs (AMD EPYC, Intel Xeon).", "r²SCAN response to a field in VASP, 4 runs (99 to 100 atoms): 917 to 1,686 s each on 16 vCPUs (AMD EPYC, Intel Xeon).", "r²SCAN+rVV10 force constants in VASP, 4 runs (99 to 100 atoms): 932 to 1,377 s each on 16 vCPUs (AMD EPYC, Intel Xeon).", "r²SCAN+rVV10 elastic constants in VASP, with no result, 2 runs: 780 to 864 s each on 16 vCPUs (AMD EPYC).", "HSE06 levels in VASP, 4 runs (99 to 100 atoms): 191 to 237 s each on 16 vCPUs (AMD EPYC, Intel Xeon).", "r²SCAN optical spectrum in VASP, 4 runs (99 to 100 atoms): 736 to 1,064 s each on 16 vCPUs (AMD EPYC, Intel Xeon).", "r²SCAN+rVV10 elastic constants in VASP, 4 runs (100 atoms): 914 to 1,385 s each on 16 vCPUs (AMD EPYC)."]}